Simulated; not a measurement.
{"formula": "In4SnS8", "space_group": "R3m", "property": "spin–orbit splittings at the band edges", "method": {"name": "r²SCAN with spin–orbit coupling", "program": "dft", "known_error": "In our tests on 11 semiconductors with no atom heavier than tellurium, r²SCAN's split-off energies were typically 5% under the measured ones (in Carrier and Wei, arXiv:cond-mat/0403409), while its gaps are usually too narrow, and its spin splittings have had only one test against measurement (Sakano et al., arXiv:1205.3005)."}, "notes": ["The bands, and so the gap, were made self-consistent with spin–orbit coupling, with no atom moved.", "Coordinates of k are in the reciprocal axes of the conventional cell."], "structure": {"cell": {"a": 7.594, "c": 18.581}, "sites": [["In", "3a", 0, 0, 0], ["In", "9b", 0.1541, 0.8459, 0.4657], ["Sn", "3a", 0, 0, 0.6203], ["S", "3a", 0, 0, 0.3831], ["S", "3a", 0, 0, 0.8668], ["S", "9b", 0.1543, 0.8457, 0.7147], ["S", "9b", 0.1715, 0.8285, 0.2159]], "relaxed_in": "r²SCAN", "starting_structure": "a calculated one from the Materials Project"}, "values": {"r²SCAN_gap_without_the_coupling_eV": 0.78, "r²SCAN_gap_with_the_coupling_eV": 0.77, "valence_top_at": "near k = (0.17, 0, 0.17)", "conduction_bottom_at": "Γ", "valence_spin_splitting_meV": 1, "conduction_spin_splitting_meV": 0, "conduction_spin_splitting_coefficient_α_eV_Å": 0.07}, "measured": ["Measured on SnIn4S8 (Fd-3m): band gap 2.0 eV (approximate).", "Measured on SnIn4S8 (cubic, Fd-3m): optical gap 2.08 eV (powder, 298 K, diffuse reflectance Tauc plot)."], "ground_state": {"method": "r²SCAN", "program": "dft", "energy_above_hull_meV_per_atom": 19, "magnetic_order": "none"}, "notes_on_the_results": {"notes": ["Without the coupling, neither edge is a threefold level that lies clear of the other bands, so no split-off energy is given.", "Spins at the valence edge: the band's two branches lie within 1 meV of each other. The edge lies 0.169 Å⁻¹ from Γ, where time reversal makes them meet, and 12 meV higher than the band there. That is more than the splitting, so the edge has been moved by something else, and no linear coefficient describes it.", "Spins at the conduction edge: the band's two branches lie within 1 meV of each other. Near Γ they part by 2αk, with a linear coefficient α of 0.07 eV Å across [0 0 1] and next to nothing along it. The spins circle round the point at right angles to k, in Rashba's pattern. Their component along any one axis makes up at most 50% of their squared length, with each direction of k weighted by its splitting squared. Rashba's pattern makes up 100% of the spins' squared length, with the same weights.", "The remaining notes are on the crystal's structure and ground state.", "At its size, the gap in r²SCAN is typically 20 to 40% too narrow, by our tests, and can be under half the real one."]}, "run_times": {"this_property": ["r²SCAN+SOC single point with band energies (13 atoms, 4×4×4 k-mesh, with a search for the band edges over many further k-points): 42 s on 16 vCPUs (AMD EPYC)."]}}